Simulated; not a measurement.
{"formula": "MnFeZnGa", "space_group": "I-4m2", "property": "orbital make-up of the electronic states", "method": {"name": "r²SCAN, with Löwdin's projections of the states", "program": "our DFT code", "known_error": "In our tests on 61 crystals, our DFT code and VASP agreed within 0.05 eV on a centre and 1 point on a share nine times in ten, but another choice of orbitals often changes a share by 10 to 60% of itself, and typically moves a centre by 0.1 eV, or by 0.3 for an early metal's d and 0.7 for a metal's p."}, "notes": ["Our DFT code projects the states on free atoms' orbitals, made orthogonal by Löwdin's method, and our own script averages over energy, so counts and shares are approximate.", "A shell's centre is the mean energy of the middle 80% of its filled states, over all its element's atoms, and its marks are the means around their 10% and 90% points. Its count includes its share of the bonds, so a formally empty shell has one too.", "In our tests against measurement (in arXiv:1505.05245 and arXiv:2007.11150), r²SCAN put the d states of Zn and Cd 1.6 to 3.2 eV too high.", "Energies are from the Fermi level, and states are counted down to −12 eV, or −17 for Zn 3d, Ga 4s and Ga 4p. A shell may have gaps between its marks, so its centre is a mean and needn't be a level. Weight in a distant band can pull a mark far out, and the centre too.", "Densities of states are of both spins, and are converged to about 5%, except beside narrow peaks and in dips. Those at the Fermi level are averaged over about 0.1 eV, so beside a steep edge they take in its tail.", "The rest of the states lies in shells that aren't named, such as most elements' outer s, or in no orbital, as between the atoms. Most metals' empty p shells aren't projected on, so their neighbours' counts and shares take in part of that weight.", "The remaining notes are on the crystal's structure and ground state.", "r²SCAN puts the magnetic metals Cr, Fe and Co too low in energy beside many of their compounds, so one that has been made can seem unstable, most of all where that element is among its competing phases.", "r²SCAN can give a metal moments that are too large, or that the real one lacks, and can choose the wrong order."], "caution": "The crystal's structure or ground state is in some doubt; see the notes after the results.", "structure": {"cell": {"a": 3.71, "c": 7.587}, "sites": [["Mn", "2a", 0, 0, 0], ["Fe", "2b", 0, 0, 0.5], ["Zn", "2c", 0, 0.5, 0.25], ["Ga", "2d", 0, 0.5, 0.75]], "relaxed_in": "r²SCAN", "starting_structure": "a calculated one from the Open Quantum Materials Database"}, "values": {"filled_shells": {"Mn 3d": {"electrons_per_atom": 5.8, "centre_eV": -2.55, "lower_mark_eV": -4.4, "upper_mark_eV": -1.0}, "Fe 3d": {"electrons_per_atom": 6.9, "centre_eV": -2.23, "lower_mark_eV": -4.1, "upper_mark_eV": -0.6}, "Zn 3d": {"electrons_per_atom": 9.9, "centre_eV": -7.67, "lower_mark_eV": -7.9, "upper_mark_eV": -7.2}, "Ga 4s": {"electrons_per_atom": 1.4, "centre_eV": -7.36, "lower_mark_eV": -9.9, "upper_mark_eV": -2.8}, "Ga 4p": {"electrons_per_atom": 3.0, "centre_eV": -3.81, "lower_mark_eV": -7.6, "upper_mark_eV": -0.9}}, "states_at_the_fermi_level_per_eV_per_atom": 0.36, "mean_states_per_eV_per_atom_in_ranges_from_the_fermi_level": {"−1.5 to 0 eV": 0.67, "−0.3 to 0 eV": 0.55, "0 to 0.3 eV": 0.28, "0 to 1.5 eV": 0.47}, "shares_at_the_fermi_level_percent": {"Fe 3d": 44, "Mn 3d": 25, "Ga 4p": 16, "Ga 4s": 2, "Zn 3d": 1, "the rest": 12}, "states_at_the_fermi_level_per_eV_per_atom_of_its_element": {"Mn 3d": 0.36, "Fe 3d": 0.64, "Zn 3d": 0.011, "Ga 4s": 0.027, "Ga 4p": 0.23}}, "ground_state": {"method": "r²SCAN", "program": "our DFT code", "energy_above_hull_meV_per_atom": 18, "magnetic_order": "ferromagnetic", "kind_of_order_is_decided_in_this_method": false}, "notes_on_the_results": {"notes": ["Within 1.5 eV of the Fermi level the density of states, per eV and atom and averaged over about 0.1 eV, is highest (1.00) at the upper end of that range. Within 1.5 eV of the Fermi level it is lowest (0.27) at +0.15 eV.", "The remaining notes are on the crystal's structure and ground state.", "The crystal's relaxation began in space group F-43m with 4 atoms in the primitive cell, and didn't keep that symmetry.", "The magnetic order is undecided, since an order that lay near or below parallel spins in rougher runs has no final run on this structure."]}, "run_times": {"this_property": ["Our DFT code, r²SCAN single point with density of states (8 atoms, 500 k-points, 2,916-point k-mesh for the density of states, spin-polarised): 33 s on 16 vCPUs (AMD EPYC)."]}}